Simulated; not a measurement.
{"formula": "CsRbKH3", "space_group": "P2_1/m", "property": "orbital make-up of the electronic states", "method": {"name": "r²SCAN+rVV10, with Löwdin's projections of the states", "program": "our DFT code", "known_error": "In our tests on 61 crystals, our DFT code and VASP agreed within 0.05 eV on a centre and 1 point on a share nine times in ten, but another choice of orbitals often changes a share by 10 to 60% of itself, and typically moves a centre by 0.1 eV, or by 0.3 for an early metal's d and 0.7 for a metal's p."}, "notes": ["Our DFT code projects the states on free atoms' orbitals, made orthogonal by Löwdin's method, and our own script averages over energy, so counts and shares are approximate.", "A shell's centre is the mean energy of the middle 80% of its filled states, over all its element's atoms, and its marks are the means around their 10% and 90% points. Its count includes its share of the bonds, so a formally empty shell has one too.", "Energies are from the valence-band top, and states are counted down to −12 eV, or −17 for Cs 5p, Rb 4p and K 3p. A shell may have gaps between its marks, so its centre is a mean and needn't be a level. Weight in a distant band can pull a mark far out, and the centre too.", "The shares of the highest filled and the lowest empty state are means over any states that are degenerate with them. Those within 0.3 eV can differ, since a flatter band nearby can outweigh that state.", "The empty d shell of Cs isn't projected on, so the other atoms' shares take in part of that weight.", "These states are calculated without spin–orbit coupling, which would split Cs 5p and Rb 4p.", "The remaining notes are on the crystal's structure and ground state.", "The gap in r²SCAN+rVV10 is typically 20 to 30% too narrow, by our tests."], "caution": "Some of these results are doubtful; see the notes after them.", "values": {"filled_shells": {"Cs 5p": {"electrons_per_atom": 6.0, "centre_eV": -8.14, "lower_mark_eV": -8.4, "upper_mark_eV": -7.9}, "Rb 4p": {"electrons_per_atom": 6.0, "centre_eV": -10.47, "lower_mark_eV": -10.6, "upper_mark_eV": -10.3}, "K 3p": {"electrons_per_atom": 6.0, "centre_eV": -13.22, "lower_mark_eV": -13.3, "upper_mark_eV": -13.1}, "H 1s": {"electrons_per_atom": 1.6, "centre_eV": -0.47, "lower_mark_eV": -1.0, "upper_mark_eV": -0.2}}, "shares_within_0.3_eV_of_the_valence_band_top_percent": {"H 1s": 89, "the rest": 11}, "shares_within_0.3_eV_of_the_conduction_band_bottom_percent": {"H 1s": 3, "the rest": 97}, "shares_of_the_highest_filled_state_percent": {"H 1s": 92, "the rest": 8}, "shares_of_the_lowest_empty_state_percent": {"H 1s": 1, "the rest": 99}}, "structure": {"cell": {"a": 7.214, "b": 4.17, "c": 10.833, "beta": 101.89}, "sites": [["Cs", "2e", 0.1527, 0.25, 0.1902], ["Rb", "2e", 0.7373, 0.25, 0.4559], ["K", "2e", 0.3655, 0.25, 0.8572], ["H", "2e", 0.0601, 0.25, 0.6656], ["H", "2e", 0.5442, 0.25, 0.664], ["H", "2e", 0.7286, 0.25, 0.0133]], "relaxed_in": "r²SCAN+rVV10", "starting_structure": "a calculated one from the Alexandria database"}, "ground_state": {"method": "r²SCAN+rVV10", "program": "our DFT code", "energy_above_hull_meV_per_atom": 21, "magnetic_order": "none"}, "notes_on_the_results": {"notes": ["The highest energy at which Cs 5p holds most of the states is −7.70 eV, and the next band begins 5.85 eV above that. The highest energy at which Rb 4p holds most of the states is −10.25 eV, and the next band begins 1.70 eV above that. The highest energy at which K 3p holds most of the states is −13.10 eV, and the next band begins 2.40 eV above that.", "The rest of the states lies in shells that aren't named, such as most elements' outer s, or in no orbital, as between the atoms. At the conduction-band bottom it is so large that the named shells are a poor description. Most metals' empty p shells aren't projected on, so their neighbours' counts and shares take in part of that weight."]}, "run_times": {"this_property": ["Our DFT code, r²SCAN+rVV10 single point with density of states (12 atoms, 72 k-points, 624-point k-mesh for the density of states): 33 s on 16 vCPUs (Intel Xeon)."]}}